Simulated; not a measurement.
{"series": "Ta(CH3)3Cl* → Ta(CH3)2Cl* + CH3* on Al₃Ta(110)", "what_changes": "the layer that covers the face", "about": "These values are gathered from the members' own records, and the series may have further members that aren't given here. A pair of members is compared in the methods that have both. The methods disagree on it if two put it in opposite orders, each by more than any stated margin, and it's otherwise too close to tell if one is within that margin. Signs are counted likewise. A percentage is null where the mean size is within the margin. Agreement between methods doesn't show that they're right.", "quantities": [{"quantity": "the top above the reactants, in eV", "methods_and_checks": ["Plane-wave PAW DFT. rev-vdW-DF2 made the structures and vibrations, from starts that learned potentials proposed, and r²SCAN+rVV10, optB88-vdW and RPBE are single points on those structures. optB88-vdW is close kin to rev-vdW-DF2, so their agreement shows little. RPBE has no dispersion, so it binds large fragments too weakly, to the slab and to each other. A star marks what is adsorbed. Energies are electronic, with no zero-point energy unless they say so. PET-MAD ran with D3 dispersion. A covered cell keeps its whole layer, and no barrier to getting through that is counted. Against 15 barriers of small molecules on Ru, Rh, Ir and NiAl, derived from measurements (three are those of functionals that match molecular beams, one of them RPBE), the mean absolute error was 0.41 eV (46% of the mean size) in rev-vdW-DF2, 0.50 (55%) in r²SCAN+rVV10, 0.35 (39%) in optB88-vdW and 0.16 (18%) in RPBE. On average rev-vdW-DF2 put the 7 from the gas 0.56 eV (77%) too low, the 5 splittings on the surface 0.29 eV (31%) too low and the 3 recombinations 0.28 eV (22%) too high. In rev-vdW-DF2, 29 differences between them of over 0.2 eV (0.87 on average) were 58% off, and 86% had the right sign. So rev-vdW-DF2 missed our pass mark (0.2 eV and 25%, with differences under 50% off and 85% right in sign). RPBE met it. Trends between faces are barely tested. No measured case had a halogen, a precursor or a large ligand, or was on Mo or a silicide. That check is of clean faces. Among spectators only two values were checked, water's binding among O on Ru and CO's barrier to burning among O on Rh (with 0.44 of a layer, against the measured 0.5), and the mean absolute error was 0.18 eV (20% of the mean size) in rev-vdW-DF2, 0.33 (37%) in r²SCAN+rVV10, 0.18 (21%) in optB88-vdW and 0.27 (30%) in RPBE. These are too few for a pass."], "members": [{"member": "none", "rev-vdW-DF2": 0.64, "r²SCAN+rVV10": 0.72, "optB88-vdW": 0.57, "RPBE": 0.52}, {"member": "C2H5*, 4 in the cell, or 2.9 a nm²", "note": "Its own record lists doubts.", "rev-vdW-DF2": 0.98, "r²SCAN+rVV10": 1.04, "optB88-vdW": 0.92, "RPBE": 0.87}], "agreement": {"margin": 0.05, "all methods but RPBE": {"on_each_member's_sign": {"agree": 2, "disagree": 0}, "on_each_pair's_order": {"agree": 1, "disagree": 0}}, "all methods": {"on_each_member's_sign": {"agree": 2, "disagree": 0}, "on_each_pair's_order": {"agree": 1, "disagree": 0}}, "r²SCAN+rVV10 against rev-vdW-DF2": {"on_each_member's_sign": {"agree": 2, "disagree": 0}, "on_each_pair's_order": {"agree": 1, "disagree": 0}, "mean_difference": 0.07, "mean_absolute_difference_as_percent_of_the_mean_size": 8.6, "mean_absolute_difference_in_changes_between_members_as_percent_of_their_mean_size": 5.9}, "optB88-vdW against rev-vdW-DF2": {"on_each_member's_sign": {"agree": 2, "disagree": 0}, "on_each_pair's_order": {"agree": 1, "disagree": 0}, "mean_difference": -0.065, "mean_absolute_difference_as_percent_of_the_mean_size": 8.0, "mean_absolute_difference_in_changes_between_members_as_percent_of_their_mean_size": 2.9}, "RPBE against rev-vdW-DF2": {"on_each_member's_sign": {"agree": 2, "disagree": 0}, "on_each_pair's_order": {"agree": 1, "disagree": 0}, "mean_difference": -0.115, "mean_absolute_difference_as_percent_of_the_mean_size": 14.2, "mean_absolute_difference_in_changes_between_members_as_percent_of_their_mean_size": 2.9}}}]}